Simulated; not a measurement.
{"formula": "K4NaMn3Br12", "space_group": "Im-3m", "property": "magnetic ground state among collinear orders", "method": {"name": "r²SCAN+U+rVV10 (U = 1.7 eV on Mn)", "program": "dft", "known_error": "On oxides and halides with a U in our tests, it told rightly whether a magnet has a net moment or is an antiferromagnet in 158 of 184, missed measured ordered moments by 0.3 μB on average, and gave an order to 10 of 11 that really have none. Its competing phases and elements may have used any of our builds. Put on one zero, their energies agreed within 0.13 meV per atom in nine of ten, but about one magnetic run in fifty ended in another state."}, "notes": ["The moments are spins alone, and a site's is that within a sphere whose radius is about 0.4 of its atom's shortest bond.", "The polarisation is averaged over about 0.1 eV."], "caution": "Some of these results are doubtful; see the notes after them.", "structure": {"cell": {"a": 10.633}, "sites": [["K", "8c", 0.25, 0.25, 0.25], ["Na", "2a", 0, 0, 0], ["Mn", "6b", 0, 0.5, 0.5], ["Br", "12d", 0.25, 0, 0.5], ["Br", "12e", 0.2618, 0, 0]], "relaxed_in": "r²SCAN+U+rVV10 (U = 1.7 eV on Mn)", "starting_structure": "a calculated one from the Alexandria database"}, "values": {"magnetic_order": "ferromagnetic", "kind_of_order_is_decided_in_this_method": true, "net_moment_μB_per_formula_unit": 14.0, "magnetisation_T": 0.27, "site_moments_μB": {"Mn": 4.36}, "spin_polarisation_at_fermi_level_percent": 100, "whole_band_gap_of_the_insulating_spin_eV": 3.82, "list_of_orders": [{"order": "parallel spins", "energy_meV_per_magnetic_atom": 0}, {"order": "spins opposed in 1/6 of the Mn–Mn pairs at 5.32 Å", "energy_meV_per_magnetic_atom": 13.0}, {"order": "spins opposed in 2/3 of the Mn–Mn pairs at 5.32 Å", "energy_meV_per_magnetic_atom": 43}, {"order": "spins opposed in all of the Mn–Mn pairs at 5.32 Å", "energy_meV_per_magnetic_atom": 81}]}, "ground_state": {"method": "r²SCAN+U+rVV10", "program": "dft", "energy_above_hull_meV_per_atom": 64}, "notes_on_the_results": {"notes": ["By their coarse meshes of k-points, the list's energies can be several meV off.", "The pairs that Br bridges at over 140° are Mn–Br–Mn at 5.32 Å (180°).", "This is the lowest state found from eight collinear starts. The list's distances and energies, per Mn, are from rougher runs with fewer k-points, on the structure relaxed from parallel spins. With the two compared states relaxed and with the full k-points, the best other state lies 11.9 meV per Mn higher. The best other state turns over less often than the simplest orders do, as with two layers up and two down, or unevenly, as with one spin in four. Against parallel spins, the lowest of the simplest lies at +42 meV per Mn with the full k-points.", "The electrons with a U may settle in several states, and this is the lowest that a search found in this cell.", "The ground state's Fermi level lies about 0.3 eV below a gap of about 3.0 eV, with 1 hole between them for every 20 atoms. A functional without exact exchange, or a high symmetry, can spread out a carrier that the real crystal traps. It is a half-metal, with its gap in the minority spin.", "The crystal comes out as a metal with its U, which suits insulators: a U favours moments, and an order of charges or orbitals that would open a gap can be missed."]}}